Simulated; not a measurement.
{"formula": "MnWO4", "space_group": "P2/c", "property": "relaxed structure and ground state", "method": {"name": "LDA", "program": "dft", "in_general": "The crystal is relaxed with density functional theory in a plane-wave PAW code, using LDA, the local density approximation, with spin. DFT starts from a learned potential's guess (PET-MAD or PET-OMat) where that lies near the starting structure, and from the starting structure too where the guess goes far. A few collinear magnetic orders are tried wherever a moment survives, and the relaxation keeps the starting symmetry unless such an order lowers it. All this is at 0 K, for perfectly ordered crystals, without zero-point energy, spin–orbit coupling, a Hubbard U or long-range dispersion forces.", "caveats": ["Its PAW files were made for PBE, and in tests two programs' LDA formation energies typically differed by 0.01 eV per atom, and by 0.02 in oxides."]}, "caution": "Some of these results are doubtful; see the notes after them.", "values": {"volume_Å3_per_atom": 10.6, "density_g_per_cm3": 7.91, "formation_energy_eV_per_atom": -2.174, "band_gap_eV": 0.68, "least_direct_gap_eV": 0.75, "magnetic_order": "antiferromagnetic", "net_spin_moment_μB_per_formula_unit": 0.0, "largest_atomic_spin_moment_μB": 3.63}, "structure": {"cell": {"a": 4.613, "b": 5.601, "c": 4.921, "beta": 90.83}, "sites": [["Mn", "2e", 0, 0.1653, 0.25], ["W", "2f", 0.5, 0.6736, 0.25], ["O", "4g", 0.2372, 0.1237, 0.5975], ["O", "4g", 0.2792, 0.3892, 0.0698]], "relaxed_in": "LDA", "starting_structure": "a measured one from the Crystallography Open Database", "before_relaxation": {"space_group": "P2/c", "cell": {"a": 4.828, "b": 5.761, "c": 4.997, "beta": 91.14}, "sites": [["Mn", "2e", 0, 0.1849, 0.25], ["W", "2f", 0.5, 0.68, 0.25], ["O", "4g", 0.25, 0.125, 0.608], ["O", "4g", 0.289, 0.398, 0.059]]}}, "measured": ["Measured at an unlisted temperature: a = 4.828 Å, b = 5.761 Å, c = 4.997 Å and β = 91.14° (Zeitschrift für Kristallographie 207, 193, 1993; COD 9013908). The relaxed volume is 8.5% smaller. In the measured cell, the relaxed fractional coordinates put every atom within 0.12 Å of its measured place. One Mn atom's 6 nearest O in the measured crystal lie at a mean of 2.18 Å, and in the relaxed one the same atoms lie at a mean of 2.05 Å. Either the calculation or the measurement may be at fault, since published coordinates are often much less sure than the cell."], "notes_on_the_results": {"notes": ["Relaxed MnWO₄: space group P2/c, 12 atoms in the primitive cell, 10.60 Å³ per atom, 7.91 g/cm³", "Neighbours: Mn has 6 O (2 at 2.01, 2 at 2.03 and 2 at 2.10 Å) [MnO₆ octahedron, angles 79 to 103°]. W has 6 O (2 at 1.82, 2 at 1.92 and 2 at 2.08 Å) [WO₆ octahedron, uneven bonds, angles 77 to 103°]. O1 has 1 W at 1.82 Å and 2 Mn at 2.03 and 2.10 Å. O2 has 2 W at 1.92 and 2.08 Å and 1 Mn at 2.01 Å. The shortest Mn–Mn distance is 3.08 Å, W–W 3.14 Å and Mn–W 3.47 Å.", "Formation energy: −2.174 eV per atom, from α-Mn (space group I-43m), bcc W (space group Im-3m) and O₂ molecules.", "Magnetism: antiferromagnetic, with no net moment. Spins are opposed in half of the Mn–Mn pairs at 3.08 Å. The moments within atomic spheres, whose radii are about 0.4 of each atom's shortest bond and so grow with it, are Mn ±3.63 μB.", "This is the lowest state found from 14 collinear starts. On the structure relaxed from parallel spins, rougher runs with fewer k-points give the states these energies in meV per Mn, by the share of Mn–Mn pairs that are opposed: this order (half at 3.14 Å and half at 4.65 Å), −95; none at 3.14 Å and all at 4.65 Å, −93; all at 3.14 Å and all at 4.65 Å, −89; all at 3.14 Å and none at 4.65 Å, −86; parallel, 0. With each relaxed and with the full k-points, this state lies 108 meV per Mn below parallel spins. The list leaves out further states, from −86 up.", "This order shifts atoms by up to 0.01 Å, which is averaged out in the structure above.", "Band gap (LDA): 0.68 eV, indirect. The least direct gap is 0.75 eV. That is in the zone of the magnetic cell, which is 4 times as large as the crystal's primitive cell and folds its bands."]}, "run_times": {"this_calculation": ["LDA single point, 14 runs (spin-polarised): from 11 s (12 atoms, 96 k-points, light settings) to 51 s (12 atoms, 90 k-points, light settings) on 4 vCPUs (Intel Xeon), summing to 7.0 min.", "LDA single point, 10 runs (spin-polarised): from 5 s (24 atoms, 48 k-points, light settings) to 48 s (48 atoms, 75 k-points) on 16 vCPUs (Intel Xeon), summing to 2.7 min.", "LDA relaxation, 3 runs (spin-polarised, 8 steps): from 25 s (12 atoms, 150 k-points) to 6.5 min (48 atoms, 36 k-points) on 16 vCPUs (Intel Xeon), summing to 7.6 min.", "LDA single point with band energies, 3 runs (48 atoms, 75 k-points, spin-polarised): from 52 s (bands at 25 k-points) to 3.3 min (bands at 107 k-points) on 16 vCPUs, summing to 5.5 min.", "Together these used 4.7 vCPU-hours."]}}